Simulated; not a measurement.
{"fragment": "NiCp(NO)", "formula": "NiC5H5NO", "abbreviations": {"Cp": "cyclopentadienyl, C5H5"}, "face": "NiSi(010)", "about": "Part of a network of reactions for the thermal atomic layer deposition of NiSi on itself. The slab was cut from the crystal at rev-vdW-DF2's lattice (a = 5.156, b = 3.364, c = 5.600 Å), and is 6.7 Å thick, with its lowest 40% of atoms held and Ni and Si outermost. In rev-vdW-DF2 its surface energy is 16% above that of the lowest face that was tried, (111), at chemical potentials midway between those of the film's equilibria with its two neighbouring solids. In rev-vdW-DF2's tests of this slab with Cl, CO and an adatom, a finer k-mesh than the energies' moved an energy of adsorption by up to 0.01 eV (0.9%), a wider cell (where the site was the same) by 0.05 eV (3.9%), and more held layers by 0.03 eV (2.3%), where the percentages are of those energies' mean size. Large adsorbates in the wide cell also shift the top atoms sideways, by up to 0.5 Å, which those tests don't cover. ", "method": "Plane-wave PAW DFT. rev-vdW-DF2 made the structures and vibrations, from starts that learned potentials proposed, and r²SCAN+rVV10, optB88-vdW and RPBE are single points on those structures. optB88-vdW is close kin to rev-vdW-DF2, so their agreement shows little, and RPBE has no dispersion, so it binds large fragments too weakly. A star marks what is adsorbed. Each fragment is alone in its cell on a clean face, where a film that grows is crowded and rough. Energies are electronic, with no zero-point energy unless they say so. The slab is Ni40Si40, with its lowest 32 atoms held, in a cell of 1.16 nm² by 25 Å, with a dipole correction. Its k-mesh is 2×2 shifted for structures and 3×3 shifted for energies, which are extrapolated from a Gaussian smearing of 0.2 eV. Each energy had a search for lower electronic states. rev-vdW-DF2's also tested for a magnet, and the other methods have spin only where it found one. Free molecules and solids were relaxed in rev-vdW-DF2 too, in cells and meshes of their own, and each method has one cutoff for them and the slab. Atoms count as bonded within 1.22 times the sum of their covalent radii plus 0.1 Å, and hollows of different stacking aren't told apart. Wavenumbers are with the slab held still, so by the reduced mass the stretch of a bond to one of its atoms is too low, by up to about half where that atom is much the lighter.", "search": "The learned potential PET-MAD relaxed 112 starts, which were made by bringing the free molecule down onto the face, and as that could put its centre on the slab, 72 more that were docked. It then tried 96 changes to the lowest. Another learned potential relaxed 144 more starts. DFT relaxed 5 of the proposed structures.", "known_errors": ["Against 9 binding energies of H, O and small molecules on Ru, Rh and Ir, derived from measurements, the mean absolute error was 0.33 eV (29% of the mean size) in rev-vdW-DF2, 0.49 (43%) in r²SCAN+rVV10, 0.33 (29%) in optB88-vdW and 0.29 (25%) in RPBE. In rev-vdW-DF2, all of them were too strong. RPBE's error is mostly that of NH₃ and two alkanes, which it binds too weakly or not at all. In rev-vdW-DF2, 7 differences between them of over 0.2 eV (0.61 on average) were 25% off, and 100% had the right sign. So rev-vdW-DF2 missed our pass mark (0.2 eV and 25%, with differences under 50% off and 85% right in sign). Trends between faces are barely tested. No measured case had a halogen, a precursor or a large ligand, or was on Mo or a compound.", "In all 26 whole reactions that were checked against tabulated enthalpies (of metal halides, carbonyls and RuO₄), all four methods put the way from the gaseous precursor to the film too far uphill, by a mean 1.6 to 1.9 eV a molecule (47% to 57% of the mean size). Their spread doesn't show this error, and how it's shared among the steps is unknown.", "A random 75 early fragments were searched again, about three times as hard and from another seed. In rev-vdW-DF2 that found a state over 0.1 eV lower (3% of a mean formation energy) in 6 of them, by at most 0.8 eV. The larger ones among them had had about 50 to 65 starts on PET-MAD, where later ones have 112."], "adsorption_energy_eV": {"reaction": "NiCp(NO)(g) → NiCp(NO)*", "rev-vdW-DF2": -2.83, "r²SCAN+rVV10": -3.32, "optB88-vdW": -2.93, "RPBE": -1.33, "range": "1.99 eV, 76% of their mean size (0.49 eV without RPBE)", "signs": "agree"}, "formation_energy_eV": {"reaction": "Ni(solid) + 5 CH4(g) + NH3(g) + H2O(g) → NiCp(NO)* + 10 H2(g)", "rev-vdW-DF2": 6.36, "r²SCAN+rVV10": 7.07, "optB88-vdW": 6.19, "RPBE": 8.27, "range": "2.08 eV, 30% of their mean size (0.88 eV without RPBE)", "signs": "agree"}, "desorption": {"about": "Whole, by detailed balance with an ideal gas, assuming that every collision sticks with no barrier, on 15 sites a nm². It may react sooner. The adsorbate's atoms vibrate harmonically on a rigid slab, with imaginary modes and those under 50 cm⁻¹ raised to that, which understates the entropy of what is loosely bound.", "°C": [200, 300, 400], "rev-vdW-DF2_zero_point_change_on_adsorbing_eV": -0.03, "free_energy_of_adsorption_at_10_Pa_eV": {"rev-vdW-DF2": [-1.51, -1.24, -0.97], "r²SCAN+rVV10": [-2.0, -1.73, -1.46], "optB88-vdW": [-1.61, -1.34, -1.07], "RPBE": [-0.01, 0.27, 0.54]}, "log10_rate_constant_per_s": {"rev-vdW-DF2": [-12.3, -7.1, -3.5], "r²SCAN+rVV10": [-17.5, -11.4, -7.2], "optB88-vdW": [-13.3, -8.0, -4.3], "RPBE": [3.8, 6.1, 7.8], "range": [21.3, 17.5, 15.0], "range_without_RPBE": [5.2, 4.3, 3.7]}}, "in_rev-vdW-DF2": {"bonded": "Ni to 2 Ni and 1 Si; N to 1 Ni and 2 Si; O to 1 Si", "bonds_to_the_slab_Å": {"Ni1–Si(s)": [2.35], "Ni1–Ni(s)": [2.59, 2.63], "N12–Si(s)": [1.84, 2.31], "N12–Ni(s)": [2.01], "O13–Si(s)": [1.73]}, "own_bonds_Å": {"Ni1–C2": 2.08, "Ni1–C4": 2.1, "C2–C4": 1.44, "Ni1–C6": 2.17, "C4–C6": 1.43, "Ni1–C8": 2.14, "C6–C8": 1.42, "Ni1–C10": 2.11, "C2–C10": 1.43, "C8–C10": 1.43, "Ni1–N12": 1.92, "N12–O13": 1.51}, "bader_charge_e": -1.59, "bader_charges_e": {"Ni1": 0.41, "C2": -0.1, "C4": -0.11, "C6": -0.08, "C8": -0.08, "C10": -0.1, "N12": -0.93, "O13": -0.95}, "work_function_eV": {"clean": 5.01, "with_it": 4.38}, "d_band_centre_of_the_bonded_atoms_when_clean_eV": -1.77, "largest_move_of_a_slab_atom_Å": 0.18, "wavenumbers_cm-1": "44 48 71 129 132 149 232 276 292 313 355 423 546 554 567 621 686 780 789 807 809 831 883 888 984 998 1035 1041 1104 1245 1318 1321 1398 1414 3126 3135 3142 3149 3157", "poses_and_their_eV_above_it_on_the_structures_mesh": [["Ni to 2 Ni and 1 Si; N to 1 Ni and 2 Si; O to 1 Si", 0.0], ["Ni to 2 Si; N to 1 Ni and 2 Si; O to 1 Si", 0.16], ["Ni to 2 Si; N to 1 Ni and 2 Si; O to 1 Si", 0.18], ["Ni to 1 Ni and 1 Si; N to 1 Ni and 1 Si; O to 1 Si", 0.24]], "structure_Å": "Ni1 0.00 0.00 1.74; C2 0.06 1.49 3.19; H3 -0.18 2.53 3.01; C4 1.37 0.90 3.06; H5 2.28 1.42 2.76; C6 1.28 -0.48 3.42; H7 2.08 -1.20 3.41; C8 -0.09 -0.75 3.74; H9 -0.50 -1.72 3.98; C10 -0.84 0.47 3.62; H11 -1.90 0.59 3.80; N12 -0.90 -1.43 0.83; O13 -1.21 -2.76 1.47; Si(s) -0.43 1.58 0.06; Ni(s) 0.88 -1.70 -0.07; Ni(s) 1.71 0.76 -0.06; Si(s) -0.47 -3.60 0.14; Si(s) -2.40 -0.88 -0.07"}, "run_times": ["a search for a fragment's poses with the learned potential PET-MAD (93 atoms): 1,223 s on 16 vCPUs (Intel Xeon).", "relaxations with a learned potential, and not DFT (93 atoms): 25 s on one shared H100.", "rev-vdW-DF2 relaxation of a slab, 6 runs (80 to 93 atoms): 40 to 438 s each on 16 vCPUs (AMD EPYC, Intel Xeon).", "rev-vdW-DF2 single point on a slab, with a search for lower electronic states, 3 runs (80 to 93 atoms): 38 to 545 s each on 16 vCPUs (AMD EPYC, Intel Xeon).", "r²SCAN+rVV10 single point on a slab, with a search for lower electronic states, 2 runs (80 to 93 atoms): 477 to 1,062 s each on 16 vCPUs (Intel Xeon).", "optB88-vdW single point on a slab, with a search for lower electronic states, 2 runs (80 to 93 atoms): 35 to 140 s each on 16 vCPUs (AMD EPYC, Intel Xeon).", "RPBE single point on a slab, with a search for lower electronic states, 2 runs (80 to 93 atoms): 28 to 37 s each on 16 vCPUs (AMD EPYC).", "rev-vdW-DF2 force constants of an adsorbate by finite differences in the DFT code, 3 runs (93 atoms): 404 to 549 s each on 16 vCPUs (AMD EPYC)."]}